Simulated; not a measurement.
{"formula": "Gd(NO3)3·6H2O", "space_group": "P-1", "property": "magnetic ordering temperature, exchange couplings and magnons", "method": {"name": "r²SCAN+rVV10 fit to collinear orders' energies, with a classical Monte Carlo", "program": "The DFT code and UppASD 6.0.2", "known_error": "Our tests had too few crystals with such spins to give its error."}, "notes": ["These values belong to the calculated collinear order, which may well not be the real one, and another order would have others.", "The couplings are from the energies of collinear orders, with the relaxed crystal held. 18 runs were made, in cells of up to 124 atoms. The k-meshes have 12 to 18 points.", "The remaining notes are on the crystal's structure and ground state.", "In a crystal of molecules, the gap in r²SCAN+rVV10 was typically 35 to 45% narrower than by G₀W₀ in our tests.", "r²SCAN+rVV10 can choose the wrong magnetic order, or give one to a crystal that really has none."], "caution": "The crystal's structure or ground state is in some doubt; see the notes after the results.", "structure": {"cell": {"a": 6.544, "b": 8.873, "c": 11.466, "alpha": 70.6, "beta": 89.46, "gamma": 69.67}, "sites": [["N", "2i", 0.078, 0.16, 0.0054], ["N", "2i", 0.0802, 0.1782, 0.6794], ["N", "2i", 0.1842, 0.2642, 0.3157], ["H", "2i", 0.1851, 0.5363, 0.9949], ["H", "2i", 0.2218, 0.5219, 0.4916], ["H", "2i", 0.2256, 0.8359, 0.4383], ["H", "2i", 0.2745, 0.8294, 0.8896], ["H", "2i", 0.3089, 0.7245, 0.1601], ["H", "2i", 0.3742, 0.6823, 0.6352], ["H", "2i", 0.3901, 0.6726, 0.7765], ["H", "2i", 0.3783, 0.8845, 0.1139], ["H", "2i", 0.3871, 0.3633, 0.0254], ["H", "2i", 0.4275, 0.3505, 0.552], ["H", "2i", 0.3969, 0.903, 0.4712], ["H", "2i", 0.451, 0.8766, 0.8102], ["Gd", "2i", 0.1972, 0.4156, 0.7711], ["O", "2i", -0.0006, 0.0791, 0.0913], ["O", "2i", 0.0442, 0.0783, 0.6378], ["O", "2i", 0.047, 0.7003, 0.0778], ["O", "2i", 0.0611, 0.6732, 0.3374], ["O", "2i", 0.0812, 0.328, 0.392], ["O", "2i", 0.1116, 0.3448, 0.2012], ["O", "2i", 0.2607, 0.1385, 0.7421], ["O", "2i", 0.2779, 0.1091, 0.9965], ["O", "2i", 0.2747, 0.4561, 0.9578], ["O", "2i", 0.3076, 0.4411, 0.5703], ["O", "2i", 0.3481, 0.1319, 0.3491], ["O", "2i", 0.3799, 0.6087, 0.7222], ["O", "2i", 0.3702, 0.798, 0.4848], ["O", "2i", 0.42, 0.7798, 0.8658], ["O", "2i", 0.4268, 0.7641, 0.1677]], "relaxed_in": "r²SCAN+rVV10", "starting_structure": "a measured one from the Crystallography Open Database"}, "values": {"curie_temperature_K": null}, "ground_state": {"method": "r²SCAN+rVV10", "program": "dft", "energy_above_hull_meV_per_atom": 0, "magnetic_order": "ferromagnetic", "kind_of_order_is_decided_in_this_method": false}, "notes_on_the_results": {"notes": ["They are fitted to E = −Σ J e·e over pairs of unit vectors, so a positive J favours parallel spins. There are 7 couplings, out to 8.7 Å, which take in those of longer bonds. The fit misses the energies by 0.00 meV per spin, where those energies span 0.00 meV per spin. The spins are Gd 7.0 μB, by the orders' net moments.", "No coupling reaches 0.01 meV, so its spins are as good as free, and there are no values.", "The remaining notes are on the crystal's structure and ground state.", "Its volume ends 5% smaller than in the measured structure from which it began. The calculation leaves out thermal and zero-point expansion.", "The magnetic order is undecided, since the lowest states are too close to rank with confidence."]}, "run_times": {"this_property": ["r²SCAN+rVV10 single point, 18 runs (spin-polarised): from 19 s (62 atoms, 18 k-points) to 55 s (124 atoms, 12 k-points) on 16 vCPUs, summing to 10 min."]}}